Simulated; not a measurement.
{"formula": "GeSb", "space_group": "C2/m", "property": "refractive index and optical absorption", "method": {"name": "r²SCAN+rVV10 by independent particles, moved to HSE06's gap, without excitons, local fields, phonons or spin–orbit coupling", "program": "dft", "known_error": "In our tests on 54 crystals with direct gaps over 1.2 eV, it missed the refractive index measured below the gap by 3% on average, while Abbe numbers were about a quarter too high, and absorption near the edge was often only half the measured."}, "notes": ["Local fields would lower the index and the absorption most for light polarised perpendicular to its layers. In our tests on four layered semiconductors, that index less the one within the layers was 0.2 to 0.6 too high, so a large birefringence may be half the real one, and a small one many times too small or of the wrong sign. If p, d or f levels of Sb form a band edge, spin–orbit coupling mixes them, which can shrink the spread between polarisations.", "Coordinates of k are in the reciprocal axes of the conventional cell."], "caution": "The crystal's structure or ground state is in some doubt; see the notes after the results.", "values": {"refractive_index_at_long_wavelengths": 4.57, "electronic_permittivity": 20.9, "refractive_index_at_589_nm": 4.94, "refractive_index_at_589_nm_by_polarisation": {"at 30° from c": 4.85, "along b": 4.95, "at 40° from a": 5.02}, "birefringence_at_long_wavelengths": 0.121, "birefringence_at_589_nm": 0.174, "abbe_number": null, "onset_of_direct_absorption_at_1_per_μm_eV": 0.64, "onset_above_band_gap_eV": 0.23, "onset_of_direct_absorption_at_10_per_μm_eV": 1.35, "direct_absorption_at_589_nm_per_μm": 47, "efficiency_of_an_ideal_solar_cell_0.5_μm_thick_by_direct_absorption_percent": 9.2}, "structure": {"cell": {"a": 16.386, "b": 4.131, "c": 10.156, "beta": 100.24}, "sites": [["Ge", "4i", 0.0643, 0, 0.0836], ["Ge", "4i", 0.2602, 0, 0.7117], ["Ge", "4i", 0.3724, 0, 0.5821], ["Sb", "4i", 0.0288, 0, 0.332], ["Sb", "4i", 0.3408, 0, 0.9622], ["Sb", "4i", 0.3441, 0, 0.316]], "relaxed_in": "r²SCAN+rVV10", "starting_structure": "a calculated one from the Alexandria database"}, "ground_state": {"method": "r²SCAN+rVV10", "program": "dft", "energy_above_hull_meV_per_atom": 53, "magnetic_order": "none"}, "notes_on_the_results": {"notes": ["Every transition is moved up by 0.17 eV, which makes the least direct gap 0.60 eV, as in HSE06. The band gap in HSE06 is 0.41 eV, and without phonons nothing is absorbed between the two.", "The transition across r²SCAN+rVV10's least direct gap, at a point near k = (1.03, 0.01, −0.26), is allowed: its Kane energy 2|p|²/m is 1.11 eV, as a mean over polarisations.", "Some polarisation reaches 1 per μm at 0.60 eV, and at 0.87 eV all of them do, a spread of 0.28 eV. The first polarisation lies at 47° from a and the last along b, 90° apart.", "Up to 8 eV, the mean ε₂, smoothed, has a peak of 25 at 3.1 eV.", "Light of 589 nm lies above the direct gap, so the index there is the real part of a complex one, which we haven't tested and which can change fast with the wavelength. The mean index doesn't rise from 656 nm to 486, where it is 5.22 and 4.58, so it has no Abbe number.", "Sunlight (AM1.5G) offers 66.9 mA/cm² above the band gap of 0.41 eV, of which a film 500 nm thick on a mirror, with no reflection at its front, absorbs 60.7 by direct transitions. With only the radiative loss of a perfect absorber with that gap, a film's efficiency would be 9.2%.", "The onsets share the error of HSE06's gap. In our tests on 27 semiconductors to which it gave under 1 eV, HSE06 missed the measured gap by 0.2 eV on average.", "The remaining notes are on the crystal's structure and ground state.", "Learned potentials relaxed some other structures of this formula and put them higher, and DFT didn't calculate them, so one may still be lower.", "In r²SCAN+rVV10, a gap as narrow as this crystal's is often half the real one, or less."]}, "run_times": {"this_property": ["HSE06 single point with band energies, 3 runs (12 atoms, 60 k-points): from 54 s (bands at 11 k-points) to 70 s (bands at 17 k-points) on 16 vCPUs (AMD EPYC), summing to 3.1 min.", "r²SCAN+rVV10 single point with independent-particle optics, 2 runs (12 atoms, 108 k-points): 21 s (1 k-point for the optics, 16 empty bands) and 4.8 min (61 empty bands) on 16 vCPUs (AMD EPYC).", "Together these used 2.2 vCPU-hours."]}}